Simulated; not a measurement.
{"formula": "TiGeTe4", "space_group": "Cmc2_1", "property": "band gap", "method": {"name": "HSE06, without phonons or spin–orbit coupling, but for the values that name the coupling", "program": "dft"}, "notes": ["HSE06's band edges were sought on its k-mesh, at points where the ground state's bands lie at or near their edges, and where its own levels pointed to a narrower gap. So a place that symmetry doesn't fix is usually taken from those bands, and is only rough.", "The change that spin–orbit coupling makes to the gap is from HSE06 made self-consistent with it.", "In our tests on 16 gaps under 4 eV, HSE06 with the coupling was 0.2 eV narrower than measured on average, and it can be 1 eV narrower in an ionic crystal.", "Coordinates of k are in the reciprocal axes of the conventional cell."], "values": {"band_gap_eV": 0.73, "gap_type": "indirect", "valence_top_at": "zone-boundary point k = (0, 1, 0)", "conduction_bottom_at": "near k = (0, 0, 0.46)", "least_direct_gap_eV": 0.86, "least_direct_gap_at": "zone-boundary point k = (0, 1, 0)", "band_gap_with_spin_orbit_eV": 0.62, "least_direct_gap_with_spin_orbit_eV": 0.69}, "structure": {"cell": {"a": 3.906, "b": 16.006, "c": 10.859}, "sites": [["Ti", "4a", 0, 0.1544, 0], ["Ge", "4a", 0, 0.2696, 0.1838], ["Te", "4a", 0, 0.1206, 0.7272], ["Te", "4a", 0, 0.2254, 0.4241], ["Te", "4a", 0, 0.3952, 0.6853], ["Te", "4a", 0, 0.4754, 0.4659]], "relaxed_in": "r²SCAN+rVV10", "starting_structure": "a calculated one, made by putting other elements into a structure from the Materials Project or the Crystallography Open Database and relaxing it with the learned potential PET-OMat"}, "ground_state": {"method": "r²SCAN+rVV10", "program": "dft", "energy_above_hull_meV_per_atom": 8, "band_gap_eV": 0.32, "band_gap_with_spin_orbit_eV": 0.23, "magnetic_order": "none"}, "notes_on_the_results": {"notes": ["The coupling changes the ground state's gap, and its direct gaps on average, by so little that the bands are taken not to be inverted by it."], "on_the_method": {"known_error": "In our tests on 27 semiconductors to which it gave under 1 eV, HSE06 missed the measured gap by 0.2 eV on average."}}, "run_times": {"this_property": ["HSE06 single point with band energies, 3 runs (12 atoms): from 43 s (10 k-points, bands at 7 k-points) to 97 s (81 k-points, bands at 8 k-points) on 16 vCPUs (AMD EPYC), summing to 3.6 min.", "HSE06 single point, 3 runs (12 atoms): from 46 s (10 k-points) to 5.0 min (48 k-points) on 16 vCPUs (AMD EPYC), summing to 9.8 min.", "HSE06+SOC single point with band energies, 5 runs (12 atoms, 48 k-points): from 15 min (bands at 3 k-points) to 27 min (bands at 10 k-points) on 16 vCPUs (AMD EPYC), summing to 1.7 h.", "Together these used 31 vCPU-hours."]}}